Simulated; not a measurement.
{"formula": "BaNb2O6", "space_group": "Pbam", "property": "quasiparticle band gap", "method": {"name": "G₀W₀ from r²SCAN, without phonons or spin–orbit coupling, but for the values that name the coupling", "program": "dft", "known_error": "In our tests on 47 oxides of early transition metals, G₀W₀ from r²SCAN was nearly always too wide: by 0.3 eV on average against ten band gaps, and by 1.2 against 37 edges of absorption. With Ti, V or Cr that is probably partly because our basis is incomplete."}, "notes": ["For the gap with spin–orbit coupling, each band edge is moved as the coupling moves it in r²SCAN.", "Excitons absorb light below this gap: by some tens of meV in a covalent semiconductor, by up to several tenths of an eV in an oxide, and by 1 to 4 eV where molecular ions or separate groups, such as NO₂⁻ or VO₄³⁻, hold them.", "The DFT code gives the quasiparticle levels, and our own scripts extrapolate them in plane waves and k-points and interpolate them onto a denser mesh of k-points.", "Coordinates of k are in the reciprocal axes of the conventional cell.", "The remaining notes are on the crystal's structure and ground state.", "A measured crystal that otherwise matches it is reported with a distortion to a lower symmetry, which the calculated one lacks."], "values": {"band_gap_eV": 4.35, "gap_type": "indirect", "valence_top_at": "zone-boundary point k = (0, 0, 0.5)", "conduction_bottom_at": "Γ", "least_direct_gap_eV": 4.95, "least_direct_gap_at": "Γ", "numerical_error_eV": 0.07, "quasiparticle_weight_at_valence_top": 0.74, "quasiparticle_weight_at_conduction_bottom": 0.79, "gap_between_the_same_states_in_r²SCAN_eV": 3.09, "gap_between_the_same_states_with_bare_exchange_eV": 13.5, "band_gap_with_spin_orbit_eV": 4.35, "least_direct_gap_with_spin_orbit_eV": 4.94}, "measured": ["Measured on BaNb2O6 (C2221): band gap 3.77 eV (powder, diffuse reflectance).", "Measured on BaNb2O6 (C2221): band gap 3.84 eV (powder, diffuse reflectance)."], "structure": {"cell": {"a": 6.13, "b": 10.47, "c": 3.897}, "sites": [["Ba", "2a", 0, 0, 0], ["Nb", "4h", 0.0447, 0.3483, 0.5], ["O", "4g", 0.0925, 0.3483, 0], ["O", "4h", 0.1136, 0.8048, 0.5], ["O", "4h", 0.1955, 0.5397, 0.5]], "relaxed_in": "r²SCAN", "starting_structure": "a measured one from the Crystallography Open Database"}, "ground_state": {"method": "r²SCAN", "program": "dft", "energy_above_hull_meV_per_atom": 0, "band_gap_eV": 3.09, "magnetic_order": "none"}, "notes_on_the_results": {"notes": ["On 32 k-points, with the screening and the empty bands cut off at 100 eV, G₀W₀'s gap is an unconverged 4.12 eV. Extrapolating the mesh, from 8 and 32 points, changes that by −0.01 eV. Extrapolating the basis, by runs with harder PAW files and cutoffs of up to 260 eV on a coarser mesh, and by a remainder that is fitted to higher cutoffs in small cells, changes it by +0.24 eV. The numerical error is about ±0.07 eV, mostly from the basis.", "Spin–orbit coupling changes r²SCAN's gap by under 0.02 eV.", "The remaining notes are on the crystal's structure and ground state.", "The crystal's relaxation began in space group P2_1/c with 18 atoms in the primitive cell, and ended within 0.03 Å of the higher symmetry of space group Pbam."]}, "run_times": {"this_property": ["G₀W₀@r²SCAN quasiparticle energies with their ground state, 4 runs (18 atoms): from 19 s (4 k-points, 640 bands, 100 eV screening cutoff) to 80 s (4 k-points, 1,276 bands, 165 eV screening cutoff) on 4 vCPUs (AMD EPYC), summing to 2.7 min.", "G₀W₀@r²SCAN quasiparticle energies with their ground state, 2 runs (18 atoms): 52 s (32 k-points, 640 bands, 100 eV screening cutoff) and 2.9 min (4 k-points, 2,453 bands, 260 eV screening cutoff) on 16 vCPUs.", "r²SCAN single point with band energies (18 atoms, 36 k-points, bands at 9 k-points): 22 s on 4 vCPUs (AMD EPYC).", "r²SCAN+SOC single point with band energies (18 atoms, 36 k-points, with a search for the band edges over many further k-points): 23 s on 16 vCPUs (AMD EPYC).", "Together these used 79 vCPU-minutes."]}}